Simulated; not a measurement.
{"formula": "Ca3CuAl3Sn2", "space_group": "P-62m", "property": "orbital make-up of the electronic states", "method": {"name": "r²SCAN, with Löwdin's projections of the states", "program": "our DFT code", "known_error": "In our tests on 61 crystals, our DFT code and VASP agreed within 0.05 eV on a centre and 1 point on a share nine times in ten, but another choice of orbitals often changes a share by 10 to 60% of itself, and typically moves a centre by 0.1 eV, or by 0.3 for an early metal's d and 0.7 for a metal's p."}, "notes": ["Our DFT code projects the states on free atoms' orbitals, made orthogonal by Löwdin's method, and our own script averages over energy, so counts and shares are approximate.", "A shell's centre is the mean energy of the middle 80% of its filled states, over all its element's atoms, and its marks are the means around their 10% and 90% points. Its count includes its share of the bonds, so a formally empty shell has one too.", "Energies are from the Fermi level, and states are counted down to −12 eV, or −17 for Al 3p, Sn 5s and Sn 5p. A shell may have gaps between its marks, so its centre is a mean and needn't be a level. Weight in a distant band can pull a mark far out, and the centre too.", "Densities of states are of both spins, and are converged to about 5%, except beside narrow peaks and in dips. Those at the Fermi level are averaged over about 0.1 eV, so beside a steep edge they take in its tail.", "The rest of the states lies in shells that aren't named, such as most elements' outer s, or in no orbital, as between the atoms. Most metals' empty p shells aren't projected on, so their neighbours' counts and shares take in part of that weight.", "The empty d shell of Ca is projected on for the shares, and not for the counts.", "The d shell of Ca is wide enough to take in part of the neighbours' states, so its weight at the Fermi level can be too high.", "These states are calculated without spin–orbit coupling, which would split Sn 5p."], "structure": {"cell": {"a": 7.264, "c": 4.462}, "sites": [["Ca", "3f", 0.4068, 0, 0], ["Cu", "1a", 0, 0, 0], ["Al", "3g", 0.7783, 0, 0.5], ["Sn", "2d", "1/3", "2/3", 0.5]], "relaxed_in": "r²SCAN", "starting_structure": "a calculated one from the Alexandria database"}, "values": {"filled_shells": {"Cu 3d": {"electrons_per_atom": 9.7, "centre_eV": -3.31, "lower_mark_eV": -3.8, "upper_mark_eV": -2.8}, "Al 3p": {"electrons_per_atom": 2.5, "centre_eV": -2.94, "lower_mark_eV": -7.2, "upper_mark_eV": -0.7}, "Sn 5s": {"electrons_per_atom": 1.5, "centre_eV": -7.46, "lower_mark_eV": -8.9, "upper_mark_eV": -3.3}, "Sn 5p": {"electrons_per_atom": 3.6, "centre_eV": -2.19, "lower_mark_eV": -4.9, "upper_mark_eV": -0.7}}, "states_at_the_fermi_level_per_eV_per_atom": 0.25, "mean_states_per_eV_per_atom_in_ranges_from_the_fermi_level": {"−1.5 to 0 eV": 0.47, "−0.3 to 0 eV": 0.24, "0 to 0.3 eV": 0.27, "0 to 1.5 eV": 0.33}, "shares_at_the_fermi_level_percent": {"Al 3p": 29, "Ca 3d": 24, "Sn 5p": 21, "Cu 3d": 4, "Sn 5s": 3, "the rest": 18}, "states_at_the_fermi_level_per_eV_per_atom_of_its_element": {"Ca 3d": 0.18, "Cu 3d": 0.1, "Al 3p": 0.22, "Sn 5s": 0.035, "Sn 5p": 0.25}}, "ground_state": {"method": "r²SCAN", "program": "our DFT code", "energy_above_hull_meV_per_atom": 68, "magnetic_order": "none"}, "notes_on_the_results": {"notes": ["Within 1.5 eV of the Fermi level the density of states, per eV and atom and averaged over about 0.1 eV, is highest (0.74) at −0.75 eV. Within 1.5 eV of the Fermi level it is lowest (0.24) at −0.10 eV."]}, "run_times": {"this_property": ["Our DFT code, r²SCAN single point with density of states, 2 runs (9 atoms, 288 k-points, 1,815-point k-mesh for the density of states): 22 s each on 16 vCPUs (AMD EPYC).", "Of these, the runs added for the analysis of the shells (methods run: r²SCAN) used 5.9 vCPU-minutes.", "Of these, the runs added for the analysis of the Fermi level (methods run: r²SCAN) used 5.9 vCPU-minutes.", "A calculation may also rest on runs that weren't added for it."]}}